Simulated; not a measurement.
{"formula": "SrCaSi4", "space_group": "P-3m1", "property": "relaxed structure and formation energy", "method": {"name": "r²SCAN", "program": "dft", "known_error": "On alloys and other crystals with few anions or none in our tests, it missed measured formation enthalpies by 0.05 eV per atom and volumes by 1.5% on average. Its competing phases and elements may have used any of our builds. Put on one zero, their energies agreed within 0.13 meV per atom in nine of ten, but about one magnetic run in fifty ended in another state."}, "notes": ["A learned potential took the relaxation's first steps, and DFT finished it. No distortion of lower symmetry was looked for, except any that an order of spins or orbitals brings, so the crystal may be unstable against one.", "The hull is built from a list of measured and predicted phases of these elements, in the same method. Most of those were relaxed by a learned potential and then loosely by DFT, which in a few left the potential's cell as it was.", "The states at the Fermi level are averaged over about 0.1 eV.", "A label such as Si1 counts that element's sites, in the structure's order.", "The formation energy is relative to fcc Sr (ferromagnetic in r²SCAN, unlike the real metal; the moments lower that metal by about 8 meV per Sr atom), fcc Ca and diamond Si.", "The relaxed crystal is itself among the listed phases, one from the Materials Project."], "caution": "Some of these results are doubtful; see the notes after them.", "structure": {"cell": {"a": 3.929, "c": 10.074}, "sites": [["Sr", "1a", 0, 0, 0], ["Ca", "1b", 0, 0, 0.5], ["Si", "2d", "1/3", "2/3", 0.2183], ["Si", "2d", "1/3", "2/3", 0.7014]], "relaxed_in": "r²SCAN", "before_relaxation": {"source": "a calculated one from the Materials Project", "space_group": "P-3m1", "cell": {"a": 3.932, "c": 10.07}, "sites": [["Sr", "1a", 0, 0, 0], ["Ca", "1b", 0, 0, 0.5], ["Si", "2d", "1/3", "2/3", 0.218], ["Si", "2d", "1/3", "2/3", 0.7018]]}}, "values": {"formation_energy_eV_per_atom": -0.411, "energy_above_hull_meV_per_atom": 16, "cohesive_energy_eV_per_atom": 4.17, "band_gap_eV": 0.0, "states_at_fermi_level_per_eV_per_atom": 0.17, "unenhanced_sommerfeld_coefficient_mJ_per_K2_per_mol_of_atoms": 0.39, "density_g_per_cm3": 2.96, "volume_Å3_per_atom": 22.44, "magnetic_order": "none", "dimensions_of_bonding": 3, "is_polar": false, "nearest_neighbours_Å": {"Si–Si": 2.41, "Ca–Si": 3.04, "Sr–Si": 3.16}, "neighbours": {"Sr": "6 Si at 3.16 Å and 6 Sr at 3.93 Å [6 more Si at 3.77 Å]", "Ca": "6 Si at 3.04 Å [octahedron, angles 80 to 100°; 6 more Si at 3.63 Å]", "Si1": "3 Si at 2.41 Å and 3 Sr at 3.16 Å", "Si2": "3 Si at 2.41 Å and 3 Ca at 3.04 Å"}, "shortest_distances_of_other_pairs_Å": {"Ca–Ca": 3.93}, "lowest_mixture_of_other_formulas": [{"formula": "CaSi2", "space_group": "R-3m", "share_of_atoms": 0.5, "formation_energy_eV_per_atom": -0.431, "structure_is_from": "the Materials Project"}, {"formula": "SrSi2", "space_group": "P4_132", "share_of_atoms": 0.5, "formation_energy_eV_per_atom": -0.424, "structure_is_from": "the Materials Project"}], "energy_above_that_mixture_meV_per_atom": 16}, "notes_on_the_results": {"notes": ["Learned potentials relaxed some other structures of this formula and put them higher, and DFT didn't calculate them, so one may still be lower. The nearest is in space group I-4m2, and is estimated to lie about 5 meV per atom higher.", "No moments survive from a start with parallel spins.", "Its electrons could fill whole bands, but these overlap the next by at least 1.40 eV."]}, "run_times": {"relaxation_and_ground_state": ["r²SCAN single point, 4 runs (6 atoms): from 4 s (243 k-points, light settings) to 8 s (845 k-points) on 4 vCPUs (AMD EPYC), summing to 23 s.", "r²SCAN relaxation (6 atoms, 400 k-points, 6 steps): 11 s on 4 vCPUs (AMD EPYC).", "r²SCAN single point with band energies (6 atoms, 400 k-points, bands at 235 k-points): 14 s on 4 vCPUs (Intel Xeon).", "Together these used 3.2 vCPU-minutes."]}}